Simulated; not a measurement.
{"formula": "RbKAgSb", "space_group": "P2_1/m", "property": "relaxed structure and formation energy", "method": {"name": "r²SCAN+rVV10", "program": "dft"}, "notes": ["A learned potential took the relaxation's first steps, and DFT finished it. No distortion of lower symmetry was looked for, except any that an order of spins or orbitals brings, so the crystal may be unstable against one.", "The values with spin–orbit coupling rest on a further run, with no atom moved. All the others leave it out.", "The hull is built from a list of measured and predicted phases of these elements, in the same method. Most of those were relaxed by a learned potential and then loosely by DFT, which in a few left the potential's cell as it was.", "In our tests the cohesive energies of 22 transition metals missed by 0.4 eV per atom on average, and a compound carries its elements' errors in proportion.", "The formation energy is relative to bcc Rb, bcc K, fcc Ag and rhombohedral Sb.", "Our list of phases has no other structure of this formula, so none was compared.", "The gap in r²SCAN+rVV10 is typically 20 to 30% too narrow, by our tests."], "structure": {"cell": {"a": 6.491, "b": 6.281, "c": 7.081, "beta": 104.07}, "sites": [["Rb", "2e", 0.4553, 0.25, 0.8245], ["K", "2e", 0.8101, 0.25, 0.4958], ["Ag", "2a", 0, 0, 0], ["Sb", "2e", 0.2465, 0.25, 0.2727]], "relaxed_in": "r²SCAN+rVV10", "before_relaxation": {"source": "a calculated one from the Open Quantum Materials Database", "space_group": "P2_1/m", "cell": {"a": 6.723, "b": 6.462, "c": 7.005, "beta": 104.45}, "sites": [["Rb", "2e", 0.4707, 0.25, 0.8243], ["K", "2e", 0.8208, 0.25, 0.4875], ["Ag", "2a", 0, 0, 0], ["Sb", "2e", 0.2499, 0.25, 0.2696]]}}, "values": {"formation_energy_eV_per_atom": -0.475, "energy_above_hull_meV_per_atom": 0, "cohesive_energy_eV_per_atom": 2.4, "band_gap_eV": 1.38, "gap_is_direct": false, "least_direct_gap_eV": 1.49, "density_g_per_cm3": 4.2, "volume_Å3_per_atom": 35.01, "magnetic_order": "none", "formation_energy_with_spin_orbit_eV_per_atom": -0.474, "band_gap_with_spin_orbit_eV": 1.36, "least_direct_gap_with_spin_orbit_eV": 1.46, "dimensions_of_bonding": 3, "is_polar": false, "nearest_neighbours_Å": {"Ag–Sb": 2.69, "K–Sb": 3.56, "Rb–K": 3.65}, "neighbours": {"Rb": "4 K (1 at 3.65, 2 at 4.01 and 1 at 4.27 Å), 4 Sb (1 at 3.74, 1 at 3.81 and 2 at 3.84 Å), 4 Ag (2 at 3.79 and 2 at 3.81 Å) and 2 Rb at 3.96 Å", "K": "4 Sb (1 at 3.56, 2 at 3.60 and 1 at 3.62 Å), 4 Rb (1 at 3.65, 2 at 4.01 and 1 at 4.27 Å), 2 Ag at 3.82 Å and 2 K at 3.98 Å", "Ag": "2 Sb at 2.69 Å (180° apart), 2 Ag at 3.14 Å, 4 Rb (2 at 3.79 and 2 at 3.81 Å) and 2 K at 3.82 Å", "Sb": "2 Ag at 2.69 Å (71° apart), 4 K (1 at 3.56, 2 at 3.60 and 1 at 3.62 Å) and 4 Rb (1 at 3.74, 1 at 3.81 and 2 at 3.84 Å)"}, "lowest_mixture_of_other_formulas": [{"formula": "K2AgSb", "space_group": "Cmcm", "share_of_atoms": 0.5, "formation_energy_eV_per_atom": -0.481, "structure_is_from": "the Materials Project"}, {"formula": "Rb2AgSb", "space_group": "Cmcm", "share_of_atoms": 0.5, "formation_energy_eV_per_atom": -0.466, "structure_is_by_analogy": true}], "energy_above_that_mixture_meV_per_atom": -1}, "notes_on_the_results": {"notes": ["No moments survive from a start with parallel spins.", "The band gap is indirect, from the zone-boundary point k = (0.5, 0, −0.5) to Γ. The least direct gap lies at Γ. Here k is in the reciprocal axes of the conventional cell."], "on_the_method": {"known_error": "On compounds with a large volume per atom in our tests, it missed measured formation enthalpies by 0.06 eV per atom and volumes by 1.7% on average. Its competing phases and elements may have used any of our builds. Put on one zero, their energies agreed within 0.13 meV per atom in nine of ten, but about one magnetic run in fifty ended in another state."}}, "run_times": {"relaxation_and_ground_state": ["The learned potential PET-MAD, first guess at the structure, which DFT may not use (8 atoms): 12 s on 4 vCPUs (AMD EPYC).", "r²SCAN+rVV10 single point, 2 runs (8 atoms): 6 s (24 k-points) and 10 s (36 k-points, spin-polarised) on 4 vCPUs (AMD EPYC).", "r²SCAN+rVV10 relaxation (8 atoms, 36 k-points, 6 steps): 14 s on 4 vCPUs (AMD EPYC).", "r²SCAN+rVV10 relaxation (8 atoms, 150 k-points, 3 steps): 7 s on 16 vCPUs (AMD EPYC).", "r²SCAN+rVV10 single point with band energies (8 atoms, 36 k-points, bands at 100 k-points): 15 s on 16 vCPUs (Intel Xeon).", "r²SCAN+rVV10 single point with band energies (8 atoms, 36 k-points, bands at 10 k-points): 20 s on 4 vCPUs (Intel Xeon).", "r²SCAN+rVV10+SOC single point with band energies (8 atoms, 24 k-points, bands at 13 k-points): 8 s on 16 vCPUs (AMD EPYC).", "Together these used 12 vCPU-minutes."]}}